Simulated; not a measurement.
{"formula": "LaIn4SnS8", "space_group": "R3m", "property": "relaxed structure and formation energy", "method": {"name": "r²SCAN+rVV10", "program": "dft"}, "notes": ["A learned potential took the relaxation's first steps, and DFT finished it. No distortion of lower symmetry was looked for, except any that an order of spins or orbitals brings, so the crystal may be unstable against one.", "The values with spin–orbit coupling rest on a further run, with no atom moved. All the others leave it out.", "The hull is built from a list of measured and predicted phases of these elements, in the same method. Most of those were relaxed by a learned potential and then loosely by DFT, which in a few left the potential's cell as it was.", "The states at the Fermi level are averaged over about 0.1 eV.", "A label such as In1 counts that element's sites, in the structure's order.", "Our list of phases has no other structure of this formula, so none was compared."], "structure": {"cell": {"a": 7.696, "c": 21.282}, "sites": [["La", "3a", 0, 0, 0], ["In", "3a", 0, 0, 0.3744], ["In", "9b", 0.1671, 0.8329, 0.835], ["Sn", "3a", 0, 0, 0.6304], ["S", "3a", 0, 0, 0.2338], ["S", "3a", 0, 0, 0.7764], ["S", "9b", 0.159, 0.841, 0.0941], ["S", "9b", 0.1732, 0.8268, 0.5736]], "relaxed_in": "r²SCAN+rVV10", "before_relaxation": {"source": "a calculated one from the Alexandria database", "space_group": "R3m", "cell": {"a": 7.859, "c": 21.155}, "sites": [["La", "3a", 0, 0, 0], ["In", "3a", 0, 0, 0.3753], ["In", "9b", 0.1667, 0.8333, 0.8347], ["Sn", "3a", 0, 0, 0.629], ["S", "3a", 0, 0, 0.2341], ["S", "3a", 0, 0, 0.7743], ["S", "9b", 0.1579, 0.8421, 0.0936], ["S", "9b", 0.1754, 0.8246, 0.5741]]}}, "values": {"formation_energy_eV_per_atom": -0.915, "energy_above_hull_meV_per_atom": 135, "cohesive_energy_eV_per_atom": 3.98, "band_gap_eV": 0.0, "states_at_fermi_level_per_eV_per_atom": 0.17, "unenhanced_sommerfeld_coefficient_mJ_per_K2_per_mol_of_atoms": 0.39, "density_g_per_cm3": 4.44, "volume_Å3_per_atom": 25.99, "magnetic_order": "none", "formation_energy_with_spin_orbit_eV_per_atom": -0.912, "band_gap_with_spin_orbit_eV": 0.0, "states_at_fermi_level_with_spin_orbit_per_eV_per_atom": 0.17, "dimensions_of_bonding": 3, "is_polar": true, "nearest_neighbours_Å": {"In–S": 2.55, "Sn–S": 2.61, "La–S": 2.91}, "neighbours": {"La": "6 S (3 at 2.91 and 3 at 2.92 Å) [LaS₆ octahedron, angles 78 to 102°]", "In1": "4 S (3 at 2.58 and 1 at 2.99 Å) [InS₄, with angles of 102 and 116°]", "In2": "6 S at 2.55 to 2.68 Å [InS₆ octahedron, angles 84 to 95°]", "Sn": "4 S (3 at 2.61 and 1 at 3.11 Å) [SnS₄, with angles of 100 and 118°]", "S1": "4 In (3 at 2.62 and 1 at 2.99 Å)", "S2": "3 In at 2.55 Å and 1 Sn at 3.11 Å", "S3": "3 In (1 at 2.58 and 2 at 2.68 Å) and 1 La at 2.92 Å", "S4": "1 Sn at 2.61 Å, 2 In at 2.67 Å and 1 La at 2.91 Å"}, "shortest_distances_of_other_pairs_Å": {"In–In": 3.84}, "lowest_mixture_of_other_formulas": [{"formula": "In2S3", "space_group": "I4_1/amd", "share_of_atoms": 0.536, "formation_energy_eV_per_atom": -0.772, "structure_is_from": "the Materials Project"}, {"formula": "La3InS6", "space_group": "P2_12_12", "share_of_atoms": 0.238, "formation_energy_eV_per_atom": -2.116, "structure_is_from": "the Materials Project"}, {"formula": "SnS", "space_group": "Pnma", "share_of_atoms": 0.119, "formation_energy_eV_per_atom": -0.522, "structure_is_from": "the Materials Project"}, {"formula": "In4SnS4", "space_group": "Pa-3", "share_of_atoms": 0.107, "formation_energy_eV_per_atom": -0.651, "structure_is_from": "the Materials Project"}], "energy_above_that_mixture_meV_per_atom": 135}, "notes_on_the_results": {"notes": ["Through its 6 S, La shares edges with 6 In, and corners with 3 In and 3 Sn. Through its 4 S, In1 shares corners with 3 La and 9 In (In–S–In 122 to 127°). Through its 6 S, In2 shares edges with 2 La and 4 In, and corners with 3 In (In–S–In 122 to 127°) and 3 Sn. Through its 4 S, Sn shares corners with 3 La and 9 In.", "The formation energy is relative to double hcp La, fcc In, grey Sn and orthorhombic S₈.", "No lower state came from starting with parallel spins."], "on_the_method": {"known_error": "On compounds with a large volume per atom in our tests, it missed measured formation enthalpies by 0.06 eV per atom and volumes by 1.7% on average. Its competing phases and elements may have used any of our builds. Put on one zero, their energies agreed within 0.13 meV per atom in nine of ten, but about one magnetic run in fifty ended in another state."}}, "run_times": {"relaxation_and_ground_state": ["The learned potential PET-MAD, first guess at the structure, which DFT may not use (14 atoms): 11 s on 4 vCPUs (AMD EPYC).", "r²SCAN+rVV10 single point, 2 runs (14 atoms): 17 s (108 k-points, light settings) and 19 s (3×3×3 k-mesh, spin-polarised) on 4 vCPUs (AMD EPYC).", "r²SCAN+rVV10 single point, 3 runs (14 atoms): from 9 s to 9 s (both of those: 108 k-points, spin-polarised, light settings) on 16 vCPUs (AMD EPYC), summing to 27 s.", "r²SCAN+rVV10 relaxation (14 atoms, 100 k-points, 7 steps): 18 s on 16 vCPUs (AMD EPYC).", "r²SCAN+rVV10 single point with band energies (14 atoms, 5×5×5 k-mesh, bands at 90 k-points): 17 s on 16 vCPUs (AMD EPYC).", "r²SCAN+rVV10 single point with density of states (14 atoms, 4×4×4 k-mesh, 8×8×8 k-mesh for the density of states): 13 s on 16 vCPUs (AMD EPYC).", "r²SCAN+rVV10+SOC single point with density of states (14 atoms, 4×4×4 k-mesh, 8×8×8 k-mesh for the density of states): 36 s on 16 vCPUs (AMD EPYC).", "Together these used 33 vCPU-minutes."]}}